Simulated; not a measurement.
{"material": "amorphous Zn₀.₉Zr₀.₁O₁.₁ on GaN", "family": "amorphous insulators on GaN and silicon carbide", "design": {"channel": "GaN", "host": "Zn", "guest": "Zr", "share": 0.1, "nitrogen": 0}, "what": "band alignment of amorphous Zn₀.₉Zr₀.₁O₁.₁ on GaN(0001)", "method": "The line-up is the mean of 10 stacks in r²SCAN, and the insulator's edges are the median of 6 vibrating cells in dielectric-dependent PBE0. All were quenched with the learned potential PET-MAD. The channel's edges are HSE06's, with spin–orbit coupling. The code is our DFT code, but for the channel's lattice and spin–orbit shift and the permittivity, which are VASP's. The interfaces are abrupt, with no interlayer. A stack has a gap if r²SCAN gives it over 0.3 eV at its one k-point. The others are averaged in, and the barriers are unsound if they are the majority. The optical permittivity is from r²SCAN in VASP.", "check_against_measurements": {"summary": "Barriers for holes were compared with 18 photoemission values from three groups, mostly of simple oxides on GaN. A change of insulator within one group's values was 0.63 eV off, against 1.03 eV for predicting no change, but among the metal oxides alone it was hardly better than predicting no change. Barriers for electrons failed the same check (1.6 eV off, no better than no change), and oxynitrides, the interface's own dipole and the other properties are unchecked.", "properties": {"barrier for holes": {"bar": "missed, with an error in a change of 0.63 eV, where 0.5 was allowed and predicting no change gives 1.03", "least_change_taken_as_resolved": "0.65 eV"}}, "failed": {"barrier for electrons": "an error in a change of 1.63 eV, against a bar of 0.50 and 1.60 for predicting no change"}}, "known_limit": "Against 12 measured cases on GaN and SiC, ten of this method's conduction edges were within about 0.8 eV, as often high as low. MgO's was about 3 eV too low, and that of an oxide of Al and Ti 1.5 eV too high. So a change in the barrier for electrons between insulators was no better than predicting none.", "caveats": ["By our own rule, a cell is partly crystallised if its cations' strongest Bragg peak is over half a perfect crystal's. Glassy ones have 0.15 to 0.4 of it, and some lie between.", "The hybrid's gaps of these glasses can miss those of real films by about 2 eV either way. Silica's is 9.9 eV against a measured 8.9 (Afanas'ev and Stesmans, 2000), and MgO's barriers on GaN are 2.3 eV for holes and 0.1 for electrons, against a measured 1.2 and 2.8 (Supardan and colleagues, 2019)."], "against_photoemission": "This very pair wasn't compared. In the check's ZnO on GaN, the barrier for holes is 0.71 eV below one group's measured value. This design may miss by another amount.", "percent_of_stacks_with_a_gap": 100.0, "channel_gap_ev": 3.154, "values": {"electron_barrier_ev": -0.466, "hole_barrier_ev": 0.628, "insulator_gap_ev": 3.315, "density_g_cm3": 5.505, "optical_permittivity": 4.251}, "standard_errors_of_sampling": {"electron_barrier_ev": 0.081, "hole_barrier_ev": 0.077, "insulator_gap_ev": 0.049, "density_g_cm3": 0.037, "optical_permittivity": 0.032}, "partly_crystallised_but_counted_with_the_rest": {"stacks": "0 of 10", "cells_of_the_glass": "0 of 6"}, "definitions": "The barrier for holes is the channel's valence edge less the insulator's, and that for electrons is the insulator's conduction edge less the channel's. By our own rule, the glass's valence edge passes over one filled level for every 20 anions, which in oxides usually puts it 0.2 to 0.7 eV under the highest, and with nitrogen can put it further. Its conduction edge passes over up to as many empty levels that are spread over fewer than ten atoms.", "run_times": ["r²SCAN and HSE06 on the channel's crystal in our DFT code (4 atoms): 11 s on 16 vCPUs (Intel Xeon).", "melt, quench and vibrations of the glass with PET-MAD, 6 runs (134 atoms): 2,871 to 3,085 s each on 4 vCPUs (AMD EPYC).", "r²SCAN relaxation of the glass in our DFT code, 6 runs (134 atoms): 192 to 820 s each on 16 vCPUs (AMD EPYC, Intel Xeon).", "levels of the glass in our DFT code, once with HSE06 and twice with dielectric-dependent PBE0, 6 runs (134 atoms): 472 to 1,155 s each on 16 vCPUs (AMD EPYC, Intel Xeon).", "melt and quench of the insulator on the channel with PET-MAD, 10 runs (318 atoms): 826 to 4,331 s each on 16 vCPUs (AMD EPYC, Intel Xeon).", "r²SCAN relaxation of the stack in our DFT code, 10 runs (408 atoms): 367 to 699 s each on 16 vCPUs (AMD EPYC, Intel Xeon)."]}